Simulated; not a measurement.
{"fragment": "CH3N(CH)N", "formula": "C2H4N2", "face": "Pt(111)", "about": "Part of a network of reactions for the thermal atomic layer deposition of Pt on itself. The slab was cut from the crystal at rev-vdW-DF2's lattice (a = 3.954 Å), and is 6.8 Å thick, with its lowest 50% of atoms held. In rev-vdW-DF2's tests of this slab with Cl, CO and an adatom, a finer k-mesh than the energies' moved an energy of adsorption by up to 0.02 eV (1.5%), a wider cell (where the site was the same) by 0.03 eV (1.7%), and more held layers by 0.04 eV (2.7%), where the percentages are of those energies' mean size.", "method": "Plane-wave PAW DFT. rev-vdW-DF2 made the structures and vibrations, from starts that learned potentials proposed, and r²SCAN+rVV10, optB88-vdW and RPBE are single points on those structures. optB88-vdW is close kin to rev-vdW-DF2, so their agreement shows little, and RPBE has no dispersion, so it binds large fragments too weakly. A star marks what is adsorbed. Each fragment is alone in its cell on a clean face, where a film that grows is crowded and rough. Energies are electronic, with no zero-point energy unless they say so. The slab is Pt76, with its lowest 38 atoms held, in a cell of 1.29 nm² by 25 Å, with a dipole correction. Its k-mesh is 2×2 shifted for structures and 3×3 shifted for energies, which are extrapolated from a Gaussian smearing of 0.2 eV. Each energy had a search for lower electronic states. rev-vdW-DF2's also tested for a magnet, and the other methods have spin only where it found one. Free molecules and solids were relaxed in rev-vdW-DF2 too, in cells and meshes of their own, and each method has one cutoff for them and the slab. Atoms count as bonded within 1.22 times the sum of their covalent radii plus 0.1 Å, and hollows of different stacking aren't told apart. Wavenumbers are with the slab held still, so by the reduced mass the stretch of a bond to one of its atoms is too low, by up to about half where that atom is much the lighter.", "search": "The learned potential PET-MAD relaxed 112 starts, which were made by docking it at random sites. It then tried 64 changes to the lowest. Another learned potential relaxed 144 more starts. DFT relaxed 3 of the proposed structures.", "known_errors": ["Against 9 binding energies of H, O and small molecules on Ru, Rh and Ir, derived from measurements, the mean absolute error was 0.33 eV (29% of the mean size) in rev-vdW-DF2, 0.49 (43%) in r²SCAN+rVV10, 0.33 (29%) in optB88-vdW and 0.29 (25%) in RPBE. In rev-vdW-DF2, all of them were too strong. RPBE's error is mostly that of NH₃ and two alkanes, which it binds too weakly or not at all. In rev-vdW-DF2, 7 differences between them of over 0.2 eV (0.61 on average) were 25% off, and 100% had the right sign. So rev-vdW-DF2 missed our pass mark (0.2 eV and 25%, with differences under 50% off and 85% right in sign). Trends between faces are barely tested. No measured case had a halogen, a precursor or a large ligand, or was on Mo or a compound.", "A random 75 early fragments were searched again, about three times as hard and from another seed. In rev-vdW-DF2 that found a state over 0.1 eV lower (3% of a mean formation energy) in 6 of them, by at most 0.8 eV. The larger ones among them had had about 50 to 65 starts on PET-MAD, where later ones have 112."], "first_starts_that_became_something_else_on_PET-MAD": {"CH3NNCH*": 1}, "formation_energy_eV": {"reaction": "2 CH4(g) + 2 NH3(g) → CH3N(CH)N* + 5 H2(g)", "rev-vdW-DF2": 3.64, "r²SCAN+rVV10": 3.92, "optB88-vdW": 3.64, "RPBE": 4.99, "range": "1.35 eV, 33% of their mean size (0.28 eV without RPBE)", "signs": "agree"}, "in_rev-vdW-DF2": {"bonded": "C to 2 Pt; N to 1 Pt", "bonds_to_the_slab_Å": {"C1–Pt(s)": [2.06, 2.06], "N8–Pt(s)": [1.94]}, "own_bonds_Å": {"C1–H2": 1.1, "C1–N3": 1.44, "N3–C4": 1.47, "C4–H5": 1.1, "C4–H6": 1.09, "C4–H7": 1.1, "N3–N8": 1.27}, "bader_charge_e": -0.09, "bader_charges_e": {"C1": 0.16, "H2": 0.06, "N3": -0.56, "C4": 0.3, "H5": 0.06, "H6": 0.07, "H7": 0.06, "N8": -0.24}, "work_function_eV": {"clean": 5.95, "with_it": 4.88}, "d_band_centre_of_the_bonded_atoms_when_clean_eV": -2.18, "largest_move_of_a_slab_atom_Å": 0.17, "wavenumbers_cm-1": "75 149 151 217 296 344 358 530 644 715 823 837 1005 1082 1144 1212 1353 1411 1429 1445 2963 3004 3038 3085", "poses_and_their_eV_above_it_on_the_structures_mesh": [["C to 2 Pt; N to 1 Pt", 0.0], ["C to 2 Pt; N to 1 Pt", 0.02], ["C to 1 Pt; N to 2 Pt", 0.27]], "structure_Å": "C1 0.00 0.00 1.66; H2 0.53 -0.71 2.31; N3 -0.70 0.95 2.48; C4 -0.58 0.82 3.94; H5 -0.97 -0.16 4.24; H6 -1.16 1.62 4.40; H7 0.48 0.89 4.22; N8 -1.40 1.90 2.03; Pt(s) 1.15 0.79 0.14; Pt(s) -1.09 -0.88 0.14; Pt(s) -1.51 2.03 0.10"}, "run_times": ["a search for a fragment's poses with the learned potential PET-MAD (84 atoms): 429 s on 16 vCPUs (AMD EPYC).", "relaxations with a learned potential, and not DFT (84 atoms): 19 s on one shared H100.", "rev-vdW-DF2 relaxation of a slab, 4 runs (76 to 84 atoms): 85 to 373 s each on 16 vCPUs (AMD EPYC, Intel Xeon).", "rev-vdW-DF2 single point on a slab, with a search for lower electronic states, 3 runs (76 to 84 atoms): 26 to 1,855 s each on 16 vCPUs (AMD EPYC, Intel Xeon).", "r²SCAN+rVV10 single point on a slab, with a search for lower electronic states, 2 runs (76 to 84 atoms): 201 to 336 s each on 16 vCPUs (AMD EPYC).", "optB88-vdW single point on a slab, with a search for lower electronic states, 2 runs (76 to 84 atoms): 92 to 106 s each on 16 vCPUs (AMD EPYC).", "RPBE single point on a slab, with a search for lower electronic states, 2 runs (76 to 84 atoms): 88 to 129 s each on 16 vCPUs (Intel Xeon).", "rev-vdW-DF2 force constants of an adsorbate by finite differences in the DFT code, 2 runs (84 atoms): 809 to 1,222 s each on 16 vCPUs (AMD EPYC, Intel Xeon)."]}